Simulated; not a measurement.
{"formula": "Rb3Co(CN)6", "space_group": "P2_1/c", "property": "dielectric response", "method": {"name": "r²SCAN perturbation theory, at 0 K", "program": "dft", "known_error": "In our tests against measurements, in r²SCAN, electronic permittivities under 5, in transition metals' compounds, were typically 10% off (4 crystals), and static ones under 20 were 4% off (85, mostly measured at room temperature)."}, "notes": ["The indices and the reflectance, at normal incidence, hold well below the gap and above the vibrations, and the polarisability is by Clausius and Mossotti's relation. A single permittivity is a mean over directions, and the single index and the reflectance follow from the mean electronic permittivity. The principal indices are listed lowest first, and the birefringence is their spread.", "Tensors have x along a and y in the plane of a and b, and a Born tensor is that of the atom at its site's listed position, with a row for each direction of the field. An element's sites are numbered in the structure's order.", "The listed frequencies are harmonic, at Γ and transverse, with each degenerate set given once. Stability away from Γ wasn't calculated.", "The remaining notes are on the crystal's structure and ground state.", "The gap in r²SCAN is typically 20 to 30% too narrow, by our tests.", "r²SCAN puts the magnetic metals Cr, Fe and Co too low in energy beside many of their compounds, so this crystal's energy above the hull may be too high."], "structure": {"cell": {"a": 7.242, "b": 10.615, "c": 8.688, "beta": 108.04}, "sites": [["Rb", "2a", 0, 0, 0], ["Rb", "4e", 0.4986, 0.2281, 0.1269], ["Co", "2c", 0, 0, 0.5], ["C", "4e", 0.1163, 0.6592, 0.0228], ["C", "4e", 0.1738, 0.0556, 0.3925], ["C", "4e", 0.181, 0.0463, 0.6983], ["N", "4e", 0.1952, 0.7439, 0.5406], ["N", "4e", 0.2811, 0.0895, 0.3254], ["N", "4e", 0.2936, 0.0731, 0.8219]], "relaxed_in": "r²SCAN", "starting_structure": "a calculated one from the Materials Cloud three-dimensional crystals database, as copied in the data set Massive Atomic Diversity"}, "values": {"static_permittivity": 5.19, "electronic_permittivity": 2.39, "ionic_permittivity": 2.8, "refractive_index": 1.55, "principal_refractive_indices": [1.54, 1.546, 1.556], "birefringence": 0.016, "reflectance_below_the_gap": 0.046, "electronic_polarisability_Å3_per_formula_unit": 24.0, "static_permittivity_tensor": [[4.58, 0, 0.17], [0, 6.7, 0], [0.17, 0, 4.29]], "electronic_permittivity_tensor": [[2.39, 0, -0.01], [0, 2.37, 0], [-0.01, 0, 2.42]], "born_charges_e": [{"site": "Rb1", "mean": 1.21, "tensor": [[0.96, -0.05, -0.15], [-0.18, 1.29, -0.04], [-0.14, 0.01, 1.38]]}, {"site": "Rb2", "mean": 1.26, "tensor": [[1.35, -0.01, 0.03], [0.02, 1.15, -0.15], [0.02, -0.09, 1.28]]}, {"site": "Co", "mean": -0.86, "tensor": [[-0.81, 0.05, 0.03], [-0.01, -0.88, -0.02], [0.02, 0.01, -0.9]]}, {"site": "C1", "mean": 0.48, "tensor": [[0.38, 0.3, 0.04], [0.29, 0.81, 0.08], [0.03, 0.07, 0.25]]}, {"site": "C2", "mean": 0.39, "tensor": [[0.59, 0.12, -0.22], [0.14, 0.26, -0.1], [-0.27, -0.12, 0.33]]}, {"site": "C3", "mean": 0.4, "tensor": [[0.29, 0.03, 0.19], [0.05, 0.24, 0.13], [0.24, 0.13, 0.67]]}, {"site": "N1", "mean": -0.95, "tensor": [[-0.86, 0.3, -0.05], [0.3, -1.33, 0.07], [-0.05, 0.07, -0.66]]}, {"site": "N2", "mean": -0.87, "tensor": [[-1.09, -0.24, 0.3], [-0.25, -0.66, 0.1], [0.31, 0.13, -0.86]]}, {"site": "N3", "mean": -0.89, "tensor": [[-0.74, -0.07, -0.22], [-0.14, -0.67, -0.18], [-0.23, -0.19, -1.25]]}], "infrared_active_frequencies_cm-1": [38, 42, 44, 48, 54, 61, 66, 67, 68, 87, 90, 94, 95, 99, 101, 108, 122, 131, 142, 147, 150, 153, 155, 160, 167, 187, 193, 427, 427, 429, 430, 432, 432, 461, 461, 472, 473, 475, 475, 583, 584, 588, 589, 590, 591, 2166, 2166, 2170, 2170, 2170, 2173], "permittivity_that_each_adds": [0.71, 0.06, 0.13, 0.04, 0.11, 0.04, 0.15, 0.0, 0.07, 0.03, 0.21, 0.18, 0.22, 0.12, 0.1, 0.18, 0.0, 0.05, 0.0, 0.0, 0.0, 0.2, 0.01, 0.06, 0.0, 0.02, 0.05, 0.01, 0.0, 0.01, 0.01, 0.0, 0.0, 0.0, 0.0, 0.0, 0.0, 0.0, 0.0, 0.0, 0.0, 0.0, 0.0, 0.0, 0.0, 0.0, 0.0, 0.0, 0.0, 0.0, 0.0], "other_optical_frequencies_cm-1": [41, 43, 53, 56, 66, 81, 82, 97, 107, 110, 118, 121, 137, 153, 159, 165, 178, 183, 348, 348, 353, 353, 363, 364, 415, 415, 417, 418, 426, 426, 506, 507, 509, 509, 520, 520, 2178, 2180, 2181, 2184, 2205, 2206], "highest_polar_longitudinal_frequency_cm-1": 2176}, "ground_state": {"method": "r²SCAN", "program": "dft", "energy_above_hull_meV_per_atom": 38, "magnetic_order": "none"}, "notes_on_the_results": {"notes": ["Of the 2.80 that the ions add to the mean permittivity, 0.71 comes from the vibration at 38 cm⁻¹ (kinetic energy 35% Rb, 24% N, 22% C and 19% Co). The polar vibrations' mean frequency, weighted by what each adds and taken over inverse squares, is 58 cm⁻¹.", "The lowest optical vibration's kinetic energy is 35% Rb, 24% N, 22% C and 19% Co, and the highest one's 57% C and 43% N.", "The structure's symmetry forbids piezoelectricity."]}, "run_times": {"this_property": ["r²SCAN DFPT Γ-point phonons, permittivity and Born charges with their ground state (32 atoms, 20 k-points, further k-points of its own for the field's response): 4.6 min on 16 vCPUs (Intel Xeon)."]}}